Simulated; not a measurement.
{"formula": "Ga4GeS7", "space_group": "Pc", "property": "refractive index and optical absorption", "method": {"name": "r²SCAN by independent particles, moved to HSE06's gap, without excitons, local fields, phonons or spin–orbit coupling", "program": "dft", "known_error": "In our tests on 54 crystals with direct gaps over 1.2 eV, it missed the refractive index measured below the gap by 3% on average, while Abbe numbers were about a quarter too high, and absorption near the edge was often only half the measured."}, "notes": ["The onsets share the error of HSE06's gap. In our tests on 150 semiconductors to which it gave 1 to 4 eV, HSE06 missed the measured gap by 0.3 eV on average, and was up to about 1 eV too narrow in ionic ones.", "The remaining notes are on the crystal's structure and ground state.", "The gap in r²SCAN is typically 20 to 30% too narrow, by our tests."], "values": {"refractive_index_at_long_wavelengths": 2.37, "electronic_permittivity": 5.61, "refractive_index_at_589_nm": 2.49, "refractive_index_at_589_nm_by_polarisation": {"along b": 2.45, "along a": 2.47, "perpendicular to the ab plane": 2.55}, "birefringence_at_long_wavelengths": 0.079, "birefringence_at_589_nm": 0.104, "abbe_number": 15, "onset_of_direct_absorption_at_1_per_μm_eV": 3.53, "onset_above_band_gap_eV": 0.26, "onset_of_direct_absorption_at_10_per_μm_eV": 3.91, "direct_absorption_at_589_nm_per_μm": 0, "efficiency_of_an_ideal_solar_cell_0.5_μm_thick_by_direct_absorption_percent": 1.3}, "structure": {"cell": {"a": 7.221, "b": 6.451, "c": 12.467, "beta": 107.14}, "sites": [["Ga", "2a", 0, 0.0748, 0], ["Ga", "2a", 0.2566, 0.4228, 0.5094], ["Ga", "2a", 0.3794, 0.2497, 0.2459], ["Ga", "2a", 0.5153, 0.0823, 0.0035], ["Ge", "2a", 0.8726, 0.3213, 0.223], ["S", "2a", 0.0976, 0.0572, 0.1937], ["S", "2a", 0.2206, 0.2492, 0.9305], ["S", "2a", 0.3569, 0.4192, 0.6951], ["S", "2a", 0.4866, 0.2566, 0.4415], ["S", "2a", 0.6151, 0.0608, 0.1971], ["S", "2a", 0.7324, 0.2665, 0.95], ["S", "2a", 0.9668, 0.2579, 0.4321]], "relaxed_in": "r²SCAN", "starting_structure": "a guess, made by putting other elements into another crystal's structure, and relaxing or resizing it with learned potentials"}, "ground_state": {"method": "r²SCAN", "program": "dft", "energy_above_hull_meV_per_atom": 7, "magnetic_order": "none"}, "notes_on_the_results": {"notes": ["Every transition is moved up by 0.56 eV, which makes the least direct gap 3.32 eV, as in HSE06. The band gap in HSE06 is 3.27 eV, and without phonons nothing is absorbed between the two.", "The transition across r²SCAN's least direct gap, at Γ, is weak: its Kane energy 2|p|²/m is 0.66 eV, as a mean over polarisations. The first transition at that point whose mean Kane energy is 1 eV or more lies 0.27 eV higher.", "Some polarisation reaches 1 per μm at 3.37 eV, and at 3.63 eV all of them do, a spread of 0.26 eV. The first polarisation lies along b and the last nearly perpendicular to the bc plane, 90° apart.", "Up to 10 eV, the mean ε₂, smoothed, has a peak of 9.6 at 6.3 eV."]}, "run_times": {"this_property": ["HSE06 single point with band energies (24 atoms, 24 k-points, bands at 5 k-points): 62 s on 32 vCPUs (AMD EPYC).", "r²SCAN single point with independent-particle optics (24 atoms, 36 k-points, 103 empty bands): 22 min on 4 vCPUs (AMD EPYC).", "r²SCAN single point with independent-particle optics (24 atoms, 36 k-points, 1 k-point for the optics, 47 empty bands): 30 s on 16 vCPUs (AMD EPYC).", "Together these used 2.1 vCPU-hours."]}}